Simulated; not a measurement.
{"formula": "C22H4F10N4O2", "space_group": "P-1", "property": "orbital make-up of the electronic states", "method": {"name": "r²SCAN+rVV10, with Löwdin's projections of the states", "program": "our DFT code", "known_error": "In our tests on 61 crystals, our DFT code and VASP agreed within 0.05 eV on a centre and 1 point on a share nine times in ten, but another choice of orbitals often changes a share by 10 to 60% of itself, and typically moves a centre by 0.1 eV, or by 0.3 for an early metal's d and 0.7 for a metal's p."}, "notes": ["Our DFT code projects the states on free atoms' orbitals, made orthogonal by Löwdin's method, and our own script averages over energy, so counts and shares are approximate.", "A shell's centre is the mean energy of the middle 80% of its filled states, over all its element's atoms, and its marks are the means around their 10% and 90% points. Its count includes its share of the bonds, so a formally empty shell has one too.", "Energies are from the valence-band top, and states are counted down to −12 eV. A shell may have gaps between its marks, so its centre is a mean and needn't be a level. Weight in a distant band can pull a mark far out, and the centre too.", "The shares of the highest filled and the lowest empty state are means over any states that are degenerate with them. Those within 0.3 eV can differ, since a flatter band nearby can outweigh that state.", "The rest of the states lies in shells that aren't named, such as most elements' outer s, or in no orbital, as between the atoms.", "The remaining notes are on the crystal's structure and ground state.", "In a crystal of molecules, the gap in r²SCAN+rVV10 was typically 35 to 45% narrower than by G₀W₀ in our tests."], "caution": "Some of these results are doubtful; see the notes after them.", "values": {"filled_shells": {"C 2p": {"electrons_per_atom": 2.3, "centre_eV": -5.7, "lower_mark_eV": -10.2, "upper_mark_eV": -1.0}, "H 1s": {"electrons_per_atom": 0.7, "centre_eV": -5.77, "lower_mark_eV": -9.7, "upper_mark_eV": -3.3}, "O 2p": {"electrons_per_atom": 4.1, "centre_eV": -6.23, "lower_mark_eV": -10.4, "upper_mark_eV": -3.0}, "N 2p": {"electrons_per_atom": 3.3, "centre_eV": -3.81, "lower_mark_eV": -9.5, "upper_mark_eV": -1.2}, "F 2p": {"electrons_per_atom": 5.2, "centre_eV": -6.56, "lower_mark_eV": -9.7, "upper_mark_eV": -3.8}}, "shares_within_0.3_eV_of_the_valence_band_top_percent": {"C 2p": 68, "N 2p": 26, "F 2p": 5, "the rest": 1}, "shares_within_0.3_eV_of_the_conduction_band_bottom_percent": {"C 2p": 75, "N 2p": 11, "O 2p": 9, "F 2p": 3, "the rest": 3}, "shares_of_the_highest_filled_state_percent": {"C 2p": 67, "N 2p": 27, "F 2p": 4, "the rest": 1}, "shares_of_the_lowest_empty_state_percent": {"C 2p": 75, "N 2p": 11, "O 2p": 10, "F 2p": 2, "the rest": 3}}, "structure": {"cell": {"a": 7.069, "b": 7.516, "c": 8.588, "alpha": 82.39, "beta": 76.43, "gamma": 88.42}, "sites": [["C", "2i", 0.0404, 0.3168, 0.0238], ["C", "2i", 0.0456, 0.6119, 0.1023], ["C", "2i", 0.0853, 0.428, 0.1259], ["C", "2i", 0.0977, 0.7336, 0.2021], ["C", "2i", 0.1951, 0.8223, 0.3949], ["C", "2i", 0.2676, 0.8112, 0.5396], ["C", "2i", 0.2905, 0.9667, 0.6074], ["C", "2i", 0.3263, 0.6496, 0.6157], ["C", "2i", 0.3664, 0.9621, 0.7422], ["C", "2i", 0.4085, 0.644, 0.7474], ["C", "2i", 0.428, 0.8004, 0.8119], ["H", "2i", 0.0704, 0.1744, 0.0412], ["H", "2i", 0.1519, 0.3721, 0.2231], ["O", "2i", 0.1531, 0.6699, 0.3402], ["N", "2i", 0.1053, 0.908, 0.1751], ["N", "2i", 0.1681, 0.9661, 0.2997], ["F", "2i", 0.2424, 0.1269, 0.542], ["F", "2i", 0.3041, 0.4942, 0.5633], ["F", "2i", 0.3841, 0.1134, 0.8017], ["F", "2i", 0.4653, 0.4883, 0.8145], ["F", "2i", 0.5025, 0.7947, 0.9398]], "relaxed_in": "r²SCAN+rVV10", "starting_structure": "a measured one from the Crystallography Open Database"}, "ground_state": {"method": "r²SCAN+rVV10", "program": "our DFT code", "energy_above_hull_meV_per_atom": 350, "magnetic_order": "none"}, "notes_on_the_results": {"notes": ["What a shell has below the lowest energy that is counted, as in the 2s bands of N, O and F, is left out, so its count can be short. That limit may run through a band here, so the marks and centres of C 2p and O 2p may depend on it.", "The remaining notes are on the crystal's structure and ground state.", "Its volume ends 6% smaller than in the measured structure from which it began. The calculation leaves out thermal and zero-point expansion."]}, "run_times": {"this_property": ["Our DFT code, r²SCAN+rVV10 single point with density of states (42 atoms, 48 k-points, 448-point k-mesh for the density of states): 91 s on 16 vCPUs (AMD EPYC)."]}}